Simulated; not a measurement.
{"property": "XPS core-level shifts at a defect", "host": "α-Al₂O₃", "formula": "Al2O3", "space_group": "R-3c", "defect": "Cl on a site of O next to La on a site of Al", "symbol": "Cl_O–La_Al(+1)", "charge": 1, "series": ["Core-level shifts of Cl in α-Al₂O₃", "Core-level shifts of the host's atoms around a guest on a site of O next to La on a site of Al in α-Al₂O₃"], "method": "Every value is calculated by DFT, and not measured, in the plane-wave PAW program VASP 6.6.1. The cell has 190 sites, on a lattice from r²SCAN in our DFT code, with one mean-value k-point, a cutoff of 410 eV and the PAW files Al_GW, Cl_GW, La and O. The start is the lowest state of this charge in an earlier search of many sites, shapes and spins, in r²SCAN and HSE06. Its relaxation is in the meta-GGA r²SCAN, as a closed shell. That state's bonds, charges and core levels are used to choose at most three atoms, within 5.5 Å of the defect. On that structure, r²SCAN, the screened hybrid HSE06 and the GGA PBEsol give each one's binding energy as the difference of two total energies (ΔSCF), without and with a whole core hole. Its electron leaves the cell, the valence electrons relax, and the atoms and the other core electrons are held. The hole has no spin, and there is no spin–orbit coupling. Such an energy holds a constant of the PAW file, so only its shift is given, from a reference in the same supercell. Our own code aligns each cell with the perfect one by its far atoms' core levels, and takes out the potential of a charged defect's images, as Kumagai and Oba's point charges (Phys. Rev. B 89, 195205) in the crystal's calculated static permittivity. Bader charges are from critic2, with the smooth valence density summed in the whole density's basins, so they can differ from all-electron ones. The warm-ups start from neutral atoms' density, which in a charged cell draws a harmless warning from VASP's mixer (BRMIX).", "definitions": "A positive shift is to a higher binding energy. It's that between two peaks of one sample, with one Fermi level, in the limit of few defects. A defect that moves the Fermi level also moves all the peaks together, which isn't counted. A charged defect's own potential is counted, with no screening by free carriers or by a nearby defect of the other sign. The initial-state part is from the Kohn–Sham core level in the ground state, and the screening part is the rest, which is negative where the electrons screen the hole better than at the reference. The final state is the one that an SCF with a closed shell reached, and there are no satellites, widths or intensities. Few atoms lie beside a dilute defect, so a shift doesn't show that its peak could be seen. A small v is a vacancy.", "lab_check": "This method missed its lab check, whose mark was a mean miss of 25%. On 36 shifts of a host's atom with one or two known bonds changed, r²SCAN's mean miss was 0.63 eV, or 56% of the measured shifts' mean size (59% in HSE06 and 52% in PBEsol). Of the 34 that were measured at 0.3 eV or more, it gave 33 the right sign and 1 almost no shift, but it gave the smaller shift of Si–H in silicon the wrong sign. All are lines of O, C, Si, Ge or As, so no metal's line was checked, and none was measured at a lone defect in a bulk crystal. They are of the same bond at a surface, at an interface or in a film, where its strain, screening and charge differ. Our shift was too large in 13 of the 14 where our defect was charged (mostly O–H), and too small in 15 of the 22 where it was neutral. On 6 shifts between two forms of a guest, mostly in heavily doped or implanted samples, r²SCAN's mean miss was 2.55 eV (89%), with every sign right. Most of that miss is from two shifts in SiO₂ between forms of opposite charge, which it made about 2.5 times too large.", "known_error": "In our tests in r²SCAN, a cell about twice as large moved 35 shifts at 16 charged defects by a mean 0.02 eV (1.5% of their mean size) and at most 0.08, and 12 shifts at 6 neutral ones by a mean 0.04 eV (6%) and at most 0.15, at a deep defect in silicon. A cutoff of 600 eV with harder PAW files for the light elements moved 20 shifts by a mean 0.01 eV (0.7%). Like atoms' core levels in the perfect cells differ by up to 0.04 eV, and mostly by under 0.01, so a shift of under 0.1 eV means little. Searching 61 defects again, with three times the random moves, found a lower state at 7 of their 183 stable charges (4%).", "notes": ["La's own line isn't given, as charge that falls into its 4f shell splits that line.", "In our tests on a few gas molecules, the frozen core of this PAW file for Al put two Al 2p shifts a mean 0.15 eV (12%) off all-electron ΔSCF's in PySCF."], "lines": [{"line": "Cl 2p", "atom": "Cl2", "which": "the defect's own Cl", "neighbours_in_r²SCAN": "3 Al at 2.14 to 2.24 Å, 1 La at 2.66 Å and 7 O at 2.68 to 2.76 Å", "Bader_charge_in_r²SCAN_e": -0.86, "against": "the line of Cl_O(+1) in the same crystal", "shift_eV": {"r²SCAN": -0.4, "HSE06": -0.38, "PBEsol": -0.38}, "agreement_between_methods": "The three methods agree on the sign. They span 0.02 eV, or 5% of their mean size.", "parts_in_r²SCAN_eV": {"initial_state": -0.34, "screening": -0.06}, "alignment_and_images_included_in_r²SCAN_eV": 0.14, "reference_sites_in_r²SCAN": [{"neighbours": "4 Al at 2.13 to 2.26 Å and 8 O at 2.66 to 2.76 Å", "Bader_charge_e": -0.91}]}, {"line": "Al 2p", "atom": "Al4", "which": "the Al whose bonds the defect changes most, or one of several such, which is on or near a site of its own, 2.1 Å from the nearest part of the defect", "neighbours_in_r²SCAN": "5 O at 1.78 to 2.01 Å and 1 Cl at 2.14 Å", "Bader_charge_in_r²SCAN_e": 2.49, "against": "the line of Al in the perfect crystal", "shift_eV": {"r²SCAN": 0.37, "HSE06": 0.37, "PBEsol": 0.35}, "agreement_between_methods": "The three methods agree on the sign. They span 0.02 eV, or 6% of their mean size.", "parts_in_r²SCAN_eV": {"initial_state": 0.49, "screening": -0.12}, "alignment_and_images_included_in_r²SCAN_eV": 0.54, "reference_sites_in_r²SCAN": [{"neighbours": "6 O at 1.86 to 1.97 Å", "Bader_charge_e": 2.51}]}, {"line": "O 1s", "atom": "O11", "which": "the O whose bonds the defect changes most, or one of several such, which is on or near a site of its own, 2.7 Å from the nearest part of the defect", "neighbours_in_r²SCAN": "4 Al at 1.89 to 2.13 Å and 1 La at 2.68 Å", "Bader_charge_in_r²SCAN_e": -1.66, "against": "the line of O in the perfect crystal", "shift_eV": {"r²SCAN": 0.38, "HSE06": 0.4, "PBEsol": 0.37}, "agreement_between_methods": "The three methods agree on the sign. They span 0.03 eV, or 8% of their mean size.", "parts_in_r²SCAN_eV": {"initial_state": 0.68, "screening": -0.3}, "alignment_and_images_included_in_r²SCAN_eV": 0.54, "reference_sites_in_r²SCAN": [{"neighbours": "4 Al at 1.86 to 1.97 Å", "Bader_charge_e": -1.67}]}], "structure_in_r²SCAN": {"shape": "One La lies 0.71 Å from a 6-fold site of Al, with 9 O at 2.11 to 3.00 Å and 1 Cl at 2.66 Å. One Cl lies on a 4-fold site of O, with 3 Al at 2.14 to 2.24 Å, 1 La at 2.66 Å and 7 O at 2.68 to 2.76 Å. Those two atoms are 2.66 Å apart.", "largest_force_eV_per_Å": 0.01, "triplet_above_the_closed_shell_at_this_structure_and_k_point_eV": 6.98, "nearest_and_most_shifted_atoms": {"columns": "atom, x, y and z (Å from the defect's middle), Bader charge (e), and initial-state shift (eV; Al 2p, Cl 2p and O 1s) from its own site in the perfect crystal, or for one of the defect's own atoms from its reference", "rows": ["La1 0.429 -0.731 -1.023 +2.03 –", "Cl2 -0.429 0.732 1.023 -0.86 -0.34", "O3 1.436 -2.577 -1.173 -1.56 +0.03", "Al4 0.554 2.352 2.007 +2.49 +0.49", "O5 1.538 1.110 -1.151 -1.57 +0.09", "Al6 -2.336 0.771 0.004 +2.49 +0.43", "O7 -1.716 -0.519 -1.233 -1.58 +0.10", "Al8 0.528 -0.769 2.382 +2.50 +0.42", "O9 -0.277 -2.004 1.079 -1.62 -0.05", "O10 1.954 -0.630 1.095 -1.62 -0.03", "O11 -0.449 -1.999 -3.219 -1.66 +0.68", "O12 -1.000 2.161 3.223 -1.67 +0.40", "O13 -1.289 1.989 -1.205 -1.66 +0.55", "O14 1.165 0.858 3.201 -1.66 +0.32", "O15 2.036 -0.751 -3.217 -1.66 +0.66", "O16 -1.188 -0.770 3.180 -1.67 +0.34", "O17 -0.291 0.786 -3.241 -1.67 +0.77", "O18 -1.008 -3.364 -1.149 -1.67 +0.52", "O19 1.242 3.431 3.243 -1.67 +0.55", "O20 -2.702 -3.290 -3.335 -1.68 +0.53", "O21 4.289 -2.040 -3.335 -1.68 +0.52"]}, "references": {"Cl_O(+1)": "One Cl lies on a 4-fold site of O, with 4 Al at 2.13 to 2.26 Å and 8 O at 2.66 to 2.76 Å."}, "primitive_cell_Å": ["-4.7596 0.0000 0.0000", "2.3798 -4.1219 0.0000", "-2.3798 1.3740 4.3321"], "supercell_matrix": [[-2, -3, -1], [0, 2, -1], [3, 0, -1]], "nearest_image_Å": 12.7}, "run_times": ["r²SCAN relaxation in VASP, with core levels and a triplet's single point, 2 runs (190 atoms): 736 to 1,097 s each on 16 vCPUs (AMD EPYC, Intel Xeon).", "r²SCAN relaxation of the perfect cell in VASP, with core levels and Bader charges (190 atoms): 284 s on 16 vCPUs (AMD EPYC).", "r²SCAN single point in VASP, and its Bader charges in critic2, 3 runs (190 atoms): 226 to 329 s each on 16 vCPUs (AMD EPYC, Intel Xeon).", "r²SCAN single points without a core hole and with each, in VASP, from a semilocal warm-up, 4 runs (190 atoms): 305 to 918 s each on 16 vCPUs (AMD EPYC).", "HSE06 single point without a core hole, in VASP, from a semilocal warm-up, 3 runs (190 atoms): 737 to 1,765 s each on 16 vCPUs (AMD EPYC, Intel Xeon).", "HSE06 single point with a core hole, in VASP, from a semilocal warm-up, 6 runs (190 atoms): 929 to 1,281 s each on 16 vCPUs (AMD EPYC, Intel Xeon).", "PBEsol single points without a core hole and with each, in VASP, from a semilocal warm-up, 4 runs (190 atoms): 177 to 352 s each on 16 vCPUs (AMD EPYC).", "PBEsol single point without a core hole, in VASP, from a semilocal warm-up (190 atoms): 63 s on 16 vCPUs (Intel Xeon)."]}